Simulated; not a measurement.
{"material": "amorphous Zr₆₂Cu₃₈", "nominal_atomic_percent": {"Cu": 38.0, "Zr": 62.0}, "how_its_cells_were_made": "The learned potential PET-MAD-S 1.6 cooled 6 melts of about 100 atoms (starting temperature 1700 to 1900 K) at 13 to 15 K/ps, with its pressure corrected to DFT's, to 45% of their starting temperature, and then to 300 K in a few ps. VASP, in r²SCAN at one k-point, without spin, then relaxed each glass's atoms and volume at 0 K. So fast a quench leaves more disorder than a real glass has, and the composition may really crystallise or unmix.", "cell": "Number 1 of 6. One cell's values scatter about the glass's.", "atoms_in_the_cell": {"Cu": 38, "Zr": 62}, "structure": {"method": "A learned potential's quench, relaxed in r²SCAN by VASP.", "cubic_cell_side_angstrom": 12.349, "positions_angstrom": {"Cu": [[3.08, 7.67, 12.08], [3.3, 9.78, 1.85], [2.84, 10.72, 5.45], [11.59, 0.22, 3.73], [11.78, 4.48, 4.78], [8.38, 5.11, 2.51], [5.64, 5.31, 7.39], [8.76, 3.11, 6.13], [5.12, 1.32, 1.68], [3.8, 4.92, 2.52], [1.66, 3.47, 5.34], [11.06, 1.09, 10.77], [2.41, 10.75, 7.78], [5.77, 11.23, 1.76], [10.75, 11.93, 6.84], [0.3, 3.76, 0.3], [2.75, 1.42, 2.21], [0.99, 2.17, 10.72], [0.57, 11.46, 5.78], [8.16, 5.6, 7.14], [1.8, 5.63, 1.07], [12.01, 6.2, 11.75], [7.18, 0.6, 8.79], [1.11, 1.29, 0.45], [9.01, 9.96, 6.66], [11.25, 7.87, 3.1], [3.33, 7.34, 2.25], [1.26, 5.61, 6.46], [7.06, 4.41, 11.37], [9.52, 11.57, 11.99], [8.05, 10.41, 1.4], [2.3, 11.57, 10.01], [2.51, 10.06, 11.98], [4.92, 4.38, 9.71], [1.63, 0.86, 4.3], [9.17, 12.33, 3.45], [3.56, 3.88, 6.9], [10.25, 7.57, 0.66]], "Zr": [[7.22, 10.56, 4.17], [11.44, 7.39, 5.78], [4.62, 8.66, 7.44], [8.53, 1.62, 10.8], [1.1, 9.19, 3.93], [1.94, 5.25, 10.74], [3.29, 2.19, 9.59], [5.74, 2.03, 11.22], [6.3, 3.62, 1.79], [8.32, 0.39, 6.33], [7.08, 7.69, 5.88], [5.62, 2.26, 7.19], [7.79, 0.8, 1.3], [5.4, 11.68, 6.18], [4.05, 6.2, 5.36], [4.56, 8.94, 4.15], [3.27, 6.23, 8.49], [5.74, 8.74, 1.02], [6.68, 11.37, 11.39], [0.08, 11.29, 11.55], [9.42, 7.82, 8.22], [8.56, 8.18, 2.96], [7.73, 6.56, 0.42], [1.1, 3.48, 8.09], [1.96, 8.3, 6.53], [9.45, 5.71, 4.63], [3.16, 3.18, 0.37], [6.01, 6.53, 3.03], [3.68, 0.02, 12.2], [1.86, 8.77, 9.75], [7.55, 3.82, 8.9], [6.99, 9.91, 8.45], [4.8, 9.09, 10.49], [10.73, 10.18, 1.57], [10.95, 1.1, 1.22], [9.36, 3.68, 0.46], [0.62, 2.92, 2.89], [6.58, 6.84, 9.42], [3.97, 2.86, 4.21], [10.48, 10.27, 4.62], [1.42, 6.01, 3.78], [6.59, 1.3, 4.16], [11.19, 8.73, 10.76], [9.49, 2.68, 3.53], [6.73, 4.29, 5.02], [0.83, 8.32, 0.96], [9.99, 2.04, 8.22], [12.3, 6.68, 8.79], [9.67, 11.3, 9.37], [1.16, 11.54, 2.11], [0.4, 0.45, 8.65], [10.69, 4.76, 7.36], [4.72, 11.9, 9.09], [8.19, 8.98, 11.19], [4.74, 5.66, 12.18], [2.74, 0.99, 6.7], [11.33, 5.51, 1.95], [4.04, 11.94, 3.51], [11.35, 3.78, 10.3], [11.94, 9.75, 7.8], [11.82, 1.83, 5.84], [9.5, 5.93, 10.49]]}}, "density": {"method": "The volume that VASP's r²SCAN gave after the learned potential's quench.", "known_error": "Against 31 measured amorphous metals it was 3% high on average, and its root-mean-square error in a change was 9%.", "g_per_cm3": 7.12}, "resistivity": {"method": "Calculated by the Kubo–Greenwood formula, in r²SCAN without spin, by our plane-wave PAW DFT code, at 500 eV on a shifted 3×3×3 mesh. The formula's delta function is broadened to a half-width of 0.1 eV at 1/e of its height. The conductivity is averaged over the axes. The structure is VASP's relaxed one, with no thermal motion, so the temperature enters only by the Fermi function. Spin–orbit coupling, localisation beyond the cell, and a real sample's impurities, voids and surfaces are left out.", "known_error": "It narrowly missed our bar on 93 measured amorphous metals with under 40% of Mn, Fe and Co. It was about 10% low on average, and the root-mean-square error of the logarithm was 26% (32% among films), against 53% for one constant. By a split made afterwards, the 71 that are based on transition metals give 21% against 28%, with 83% of clearly different pairs in the right order, where our bar is 85%. All ten that measure over 300 µΩ cm came out at 0.4 to 0.7 of that. Only one of the 93 held nitrogen, and none was a boride or phosphide of an early transition metal.", "at_300_k_microohm_cm": 166.0, "at_other_broadenings_microohm_cm": {"0.05 eV": 167.0, "0.2 eV": 157.0, "0.4 eV": 152.0}, "notes_on_the_results": {"cautions": ["Among the checked alloys that were calculated at 100 to 200 µΩ cm, one constant did as well as this method (22%), so a small difference from another such alloy may not be real."]}}, "density_of_states": {"method": "Our sums over the same levels, in r²SCAN without spin, by our plane-wave PAW DFT code, each broadened by exp(−x²/s²) with s = 0.15 eV, and counting both spins.", "known_error": "It wasn't checked against measurements. A measured Sommerfeld coefficient is larger than the bare one, by the electrons' coupling to vibrations and spins.", "at_the_fermi_level_per_ev_and_atom": 0.91}, "run_times": ["r²SCAN ground state and Kubo–Greenwood sums in our DFT code (100 atoms): 378 s on 16 vCPUs (AMD EPYC)."]}